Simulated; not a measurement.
{"formula": "Sc2Co", "space_group": "I4/mmm", "property": "orbital make-up of the electronic states", "method": {"name": "r²SCAN, with Löwdin's projections of the states", "program": "our DFT code", "known_error": "In our tests on 61 crystals, our DFT code and VASP agreed within 0.05 eV on a centre and 1 point on a share nine times in ten, but another choice of orbitals often changes a share by 10 to 60% of itself, and typically moves a centre by 0.1 eV, or by 0.3 for an early metal's d and 0.7 for a metal's p."}, "notes": ["Our DFT code projects the states on free atoms' orbitals, made orthogonal by Löwdin's method, and our own script averages over energy, so counts and shares are approximate.", "A shell's centre is the mean energy of the middle 80% of its filled states, over all its element's atoms, and its marks are the means around their 10% and 90% points. Its count includes its share of the bonds, so a formally empty shell has one too.", "Energies are from the Fermi level, and states are counted down to −12 eV, or −17 for Sc 3d. A shell may have gaps between its marks, so its centre is a mean and needn't be a level. Weight in a distant band can pull a mark far out, and the centre too.", "Densities of states are of both spins, and are converged to about 5%, except beside narrow peaks and in dips. Those at the Fermi level are averaged over about 0.1 eV, so beside a steep edge they take in its tail.", "The rest of the states lies in shells that aren't named, such as most elements' outer s, or in no orbital, as between the atoms. Most metals' empty p shells aren't projected on, so their neighbours' counts and shares take in part of that weight.", "The d shell of Sc is wide enough to take in part of the neighbours' states, so its weight in the filled states and at the Fermi level can be too high.", "The remaining notes are on the crystal's structure and ground state.", "r²SCAN can give a metal moments that are too large, or that the real one lacks, and can choose the wrong order."], "structure": {"cell": {"a": 3.186, "c": 11.303}, "sites": [["Sc", "4e", 0, 0, 0.3661], ["Co", "2a", 0, 0, 0]], "relaxed_in": "r²SCAN", "starting_structure": "a calculated one from the Alexandria database"}, "values": {"filled_shells": {"Sc 3d": {"electrons_per_atom": 1.9, "centre_eV": -1.59, "lower_mark_eV": -3.2, "upper_mark_eV": -0.4}, "Co 3d": {"electrons_per_atom": 7.8, "centre_eV": -2.18, "lower_mark_eV": -3.3, "upper_mark_eV": -1.2}}, "states_at_the_fermi_level_per_eV_per_atom": 0.4, "mean_states_per_eV_per_atom_in_ranges_from_the_fermi_level": {"−1.5 to 0 eV": 1.05, "−0.3 to 0 eV": 0.45, "0 to 0.3 eV": 0.45, "0 to 1.5 eV": 1.17}, "shares_at_the_fermi_level_percent": {"Sc 3d": 67, "Co 3d": 8, "the rest": 25}, "states_at_the_fermi_level_per_eV_per_atom_of_its_element": {"Sc 3d": 0.4, "Co 3d": 0.092}}, "ground_state": {"method": "r²SCAN", "program": "our DFT code", "energy_above_hull_meV_per_atom": 0, "magnetic_order": "ferromagnetic"}, "notes_on_the_results": {"notes": ["Within 1.5 eV of the Fermi level the density of states, per eV and atom and averaged over about 0.1 eV, is highest (2.29) at −1.35 eV. Within 1.5 eV of the Fermi level it is lowest (0.40) at +0.05 eV."]}, "run_times": {"this_property": ["Our DFT code, r²SCAN single point with density of states (3 atoms, 12×12×12 k-mesh, 21×21×21 k-mesh for the density of states, spin-polarised): 27 s on 16 vCPUs (Intel Xeon)."]}}